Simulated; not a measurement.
{"formula": "Tl2W2O7", "space_group": "P2_1/c", "property": "relaxed structure and formation energy", "method": {"name": "r²SCAN", "program": "our DFT code", "known_error": "On oxides and halides in our tests, it missed measured formation enthalpies by 0.07 eV per atom and volumes by 1% on average. Its competing phases and elements may have used any of our builds. Put on one zero, their energies agreed within 0.13 meV per atom in nine of ten, but about one magnetic run in fifty ended in another state."}, "notes": ["A learned potential took the relaxation's first steps, and DFT finished it. No distortion of lower symmetry was looked for, except any that an order of spins or orbitals brings, so the crystal may be unstable against one.", "The values with spin–orbit coupling rest on a further run, with no atom moved. All the others leave it out. In our tests on six compounds, our DFT code and VASP differed by 0.01 eV per atom on average in the coupling's effect on the formation energy.", "The hull is built from a list of measured and predicted phases of these elements, in the same method. Most of those were relaxed by a learned potential and then loosely by DFT, which in a few left the potential's cell as it was.", "In our tests the cohesive energies of 22 transition metals missed by 0.4 eV per atom on average, and a compound carries its elements' errors in proportion.", "Without spin–orbit coupling, which lowers free atoms of Tl, Pb, Bi and Po, the cohesive energy is too high.", "A label such as O1 counts that element's sites, in the structure's order.", "The formation energy is relative to hcp Tl, bcc W and O₂ molecules.", "Our list of phases has no other structure of this formula, so none was compared.", "The gap in r²SCAN is typically 20 to 30% too narrow, by our tests."], "values": {"formation_energy_eV_per_atom": -1.998, "energy_above_hull_meV_per_atom": 0, "cohesive_energy_eV_per_atom": 5.63, "band_gap_eV": 2.35, "gap_is_direct": false, "least_direct_gap_eV": 2.56, "density_g_per_cm3": 8.71, "volume_Å3_per_atom": 15.4, "magnetic_order": "none", "formation_energy_with_spin_orbit_eV_per_atom": -1.954, "band_gap_with_spin_orbit_eV": 2.3, "least_direct_gap_with_spin_orbit_eV": 2.5, "dimensions_of_bonding": 3, "is_polar": false, "nearest_neighbours_Å": {"W–O": 1.76, "Tl–O": 2.66}, "neighbours": {"Tl": "6 O at 2.66 to 3.12 Å [3 more O at 3.31 to 3.34 Å]", "W": "6 O at 1.76 to 2.18 Å [WO₆ octahedron, uneven bonds, angles 75 to 100°]", "O1": "2 W at 1.92 Å (180° apart)", "O2": "2 W at 1.88 and 2.18 Å (105° apart) and 2 Tl at 2.66 and 2.79 Å", "O3": "1 W at 1.76 Å and 4 Tl at 2.90 to 3.12 Å", "O4": "2 W at 1.79 and 2.15 Å (172° apart)"}, "shortest_distances_of_other_pairs_Å": {"W–W": 3.23, "Tl–Tl": 3.71, "Tl–W": 3.78}, "lowest_mixture_of_other_formulas": [{"formula": "Tl2W4O13", "space_group": "P1", "share_of_atoms": 0.576, "formation_energy_eV_per_atom": -2.138, "structure_is_by_analogy": true}, {"formula": "Tl2WO4", "space_group": "C2", "share_of_atoms": 0.424, "formation_energy_eV_per_atom": -1.761, "structure_is_by_analogy": true}], "energy_above_that_mixture_meV_per_atom": -20}, "structure": {"cell": {"a": 3.931, "b": 14.335, "c": 6.01, "beta": 90.26}, "sites": [["Tl", "4e", 0.472, 0.1744, 0.1972], ["W", "4e", 0.0566, 0.5629, 0.7807], ["O", "2a", 0, 0, 0], ["O", "4e", 0.003, 0.578, 0.0886], ["O", "4e", 0.005, 0.679, 0.6907], ["O", "4e", 0.4893, 0.0536, 0.7223]], "relaxed_in": "r²SCAN", "before_relaxation": {"source": "a guess, made by putting other elements into another crystal's structure, and relaxing or resizing it with learned potentials", "space_group": "P2_1/c", "cell": {"a": 3.936, "b": 14.215, "c": 5.998, "beta": 90.05}, "sites": [["Tl", "4e", 0.4775, 0.1756, 0.1962], ["W", "4e", 0.0559, 0.5637, 0.7807], ["O", "2a", 0, 0, 0], ["O", "4e", 0.0017, 0.5787, 0.089], ["O", "4e", 0.0036, 0.6807, 0.6894], ["O", "4e", 0.491, 0.0543, 0.723]]}}, "notes_on_the_results": {"notes": ["Through its 6 O, Tl shares faces with 2 Tl, edges with 2 Tl, and corners with 4 Tl (Tl–O–Tl 128°) and 8 W. Through its 6 O, W shares an edge with 1 W, and corners with 8 Tl and 3 W (W–O–W 172 to 180°).", "The relaxed crystal is itself among the listed phases, one built by analogy with a form of K₂W₂O₇.", "No moments survive from a start with parallel spins.", "The band gap is indirect, from Γ to a point near k = (0.04, 0.06, 0.5). The least direct gap lies at Γ. Here k is in the reciprocal axes of the conventional cell."]}, "run_times": {"relaxation_and_ground_state": ["The learned potential PET-MAD, first guess at the structure, which DFT may not use (22 atoms): 15 s on 4 vCPUs (AMD EPYC).", "Our DFT code, r²SCAN single point, 2 runs (22 atoms): 16 s (20 k-points) and 28 s (24 k-points, spin-polarised) on 4 vCPUs (Intel Xeon).", "Our DFT code, r²SCAN relaxation, 2 runs (22 atoms): 7 s (112 k-points, 2 steps) and 14 s (24 k-points, 10 steps) on 16 vCPUs.", "Our DFT code, r²SCAN single point with band energies, 3 runs (22 atoms, 24 k-points): from 5 s to 10 s (both of those: bands at 25 k-points) on 16 vCPUs, summing to 24 s.", "Our DFT code, r²SCAN+SOC single point with band energies (22 atoms, 20 k-points, bands at 12 k-points): 21 s on 16 vCPUs (Intel Xeon).", "Together these used 22 vCPU-minutes."]}}